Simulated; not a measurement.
{"formula": "ScNiAuZn", "space_group": "F-43m", "property": "optical response and colour of a metal", "method": {"name": "r²SCAN", "program": "dft", "known_error": "In our tests on 21 metals, its reflectance near 633 nm missed the measured one by 4 percentage points in the median, but by 19 to 28 in copper, TiN and AuAl₂, and in an earlier test by 38 in VN."}, "notes": ["The spectrum is that of independent particles, without local fields or spin–orbit coupling. The free electrons' damping isn't calculated, but taken as 0.1 eV. The transitions between bands are smeared by 0.1 eV, and their lifetimes, which would smooth peaks and dips, are left out.", "A reflectance is a flat surface's at normal incidence, and the colour is that of its mirror reflection in daylight. They and ε are means over polarisations. The film is free-standing and has that mean ε, and the sunlight is AM1.5G. The sphere is far smaller than the wavelength, and a value for a range is a mean over photon energy.", "r²SCAN puts the filled d bands of Au too high, so any transitions from them begin too low, in a true metal by some tenths of an eV.", "The lowest plasmon is taken as the first energy at which ε₁ rises through zero with an ε₂ under 2, or under 5 if that zero is sharp. The strongest peak of energy loss can lie far higher. Over 8 eV ε₁ often grazes zero, so the plasmon can be many eV wide, and another zero could have counted. Its energy hasn't been tested against measurement."], "structure": {"cell": {"a": 6.276}, "sites": [["Sc", "4a", 0, 0, 0], ["Ni", "4c", 0.25, 0.25, 0.25], ["Au", "4d", 0.75, 0.75, 0.75], ["Zn", "4b", 0.5, 0.5, 0.5]], "relaxed_in": "r²SCAN", "starting_structure": "a calculated one from the Alexandria database"}, "values": {"unscreened_plasma_energy_of_free_electrons_eV": 6.07, "lowest_plasmon_eV": 13.55, "interband_onset_eV": null, "reflectance_percent": {"450 nm": 43, "550 nm": 52, "633 nm": 58, "650 nm": 60}, "permittivity_at_633_nm": {"ε1": -6.0, "ε2": 11}, "interband_ε2": {"0.5 eV": 101, "0.75 eV": 62, "1 eV": 24, "1.25 eV": 11, "1.5 eV": 9.7, "2 eV": 10, "3 eV": 8.2, "5 eV": 5.0}, "plasmonic_quality_−ε1/ε2_at_633_nm": 0.56, "colour_CIELAB": {"L*": 78, "a*": 0, "b*": 10, "C*": 10}, "sunlight_absorbed_by_an_opaque_piece_percent": 33, "daylight_through_a_10_nm_film_percent": 38, "absorption_of_a_small_sphere_in_water_um2_per_um3": {"400 to 700 nm": 26, "700 to 1350 nm": 4.9}, "mean_interband_ε2_from_800_to_2500_nm": 37}, "ground_state": {"method": "r²SCAN", "program": "dft", "energy_above_hull_meV_per_atom": 116, "magnetic_order": "none"}, "notes_on_the_results": {"notes": ["The mean ε₁ first rises through zero at 3.08 eV, but with an ε₂ of 8.2 that is too damped to count as a plasmon. The lowest zero that is sharp, or has little loss, is the plasmon at 13.55 eV.", "Up to 8 eV, the mean ε₂ of the transitions between bands has local peaks of 101 at 0.5 eV, 12 at 4.2 eV and 9.6 at 6.0 eV. It is already over 1 at 0.3 eV, the lowest energy that is looked at, so no onset is given. A clear window, in which it stays under 1 just above the plasmon, is looked for only where the plasmon lies under 5 eV.", "The absorption of a small sphere of it in water has no strong, clear peak between 0.5 and 5 eV, but rises to 92 μm² per μm³ by 5 eV. The sphere's plasmon needs ε₁ near −3.5 and a small ε₂."]}, "run_times": {"this_property": ["r²SCAN single point with independent-particle optics (4 atoms, 1,024 k-points, 62 bands, k·p interpolation between the k-points): 21 s on 4 vCPUs (AMD EPYC)."]}}